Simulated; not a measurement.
{"formula": "ZnAl2Br8", "space_group": "C2/m", "property": "refractive index and optical absorption", "method": {"name": "r²SCAN+rVV10 by independent particles, moved to HSE06's gap, without excitons, local fields, phonons or spin–orbit coupling", "program": "dft", "known_error": "In our tests on 54 crystals with direct gaps over 1.2 eV, it missed the refractive index measured below the gap by 3% on average, while Abbe numbers were about a quarter too high, and absorption near the edge was often only half the measured."}, "notes": ["Local fields would lower the index and the absorption most for light polarised perpendicular to its chains.", "The onsets rest on HSE06's gap, which is too narrow in such halides, and leave out excitons, which lower a real edge and so take back part of that error. In our tests on five, that gap lay from 1.5 eV under the measured edge of absorption to 0.3 above it.", "The remaining notes are on the crystal's structure and ground state.", "The gap of a halide in r²SCAN+rVV10 is typically 25 to 35% too narrow, by our tests."], "caution": "The crystal's structure or ground state is in some doubt; see the notes after the results.", "structure": {"cell": {"a": 13.243, "b": 8.01, "c": 6.235, "beta": 91.68}, "sites": [["Zn", "2a", 0, 0, 0], ["Al", "4i", 0.1758, 0, 0.6233], ["Br", "4i", 0.1716, 0, 0.2517], ["Br", "4i", 0.34, 0, 0.732], ["Br", "8j", 0.0839, 0.2232, 0.764]], "relaxed_in": "r²SCAN+rVV10", "starting_structure": "a calculated one from the Alexandria database"}, "values": {"refractive_index_at_long_wavelengths": 1.84, "electronic_permittivity": 3.38, "refractive_index_at_589_nm": 1.88, "refractive_index_at_589_nm_by_polarisation": {"along b": 1.84, "at 31° from a": 1.89, "at 29° from c": 1.9}, "birefringence_at_long_wavelengths": 0.056, "birefringence_at_589_nm": 0.061, "abbe_number": 32, "onset_of_direct_absorption_at_1_per_μm_eV": 4.79, "onset_above_band_gap_eV": 0.19, "onset_of_direct_absorption_at_10_per_μm_eV": 5.03, "direct_absorption_at_589_nm_per_μm": 0, "efficiency_of_an_ideal_solar_cell_0.5_μm_thick_by_direct_absorption_percent": 0.0}, "ground_state": {"method": "r²SCAN+rVV10", "program": "dft", "energy_above_hull_meV_per_atom": 21, "magnetic_order": "none"}, "notes_on_the_results": {"notes": ["Every transition is moved up by 0.75 eV, which makes the least direct gap 4.61 eV, as in HSE06. That is also its band gap, to within 0.02 eV.", "The transition across r²SCAN+rVV10's least direct gap, at Γ, is forbidden or nearly so: its Kane energy 2|p|²/m is under 0.01 eV. The first transition at that point whose mean Kane energy is 1 eV or more lies 0.21 eV higher.", "Some polarisation reaches 1 per μm at 4.73 eV, and at 4.98 eV all of them do, a spread of 0.25 eV. The first polarisation lies along b and the last at 15° from a, 90° apart.", "Up to 12 eV, the mean ε₂, smoothed by 0.1 eV, has peaks of 1.1 at 5.9 eV and 6.1 at 9.4 eV.", "The remaining notes are on the crystal's structure and ground state.", "The crystal's relaxation moved far from the starting structure."]}, "run_times": {"this_property": ["HSE06 single point with band energies (11 atoms, 18 k-points, bands at 6 k-points): 16 s on 16 vCPUs (Intel Xeon).", "r²SCAN+rVV10 single point with independent-particle optics (11 atoms, 50 k-points, 96 bands, k·p interpolation between the k-points): 33 s on 4 vCPUs (AMD EPYC).", "r²SCAN+rVV10 single point with independent-particle optics (11 atoms, 50 k-points, 1 k-point for the optics, 29 empty bands): 18 s on 4 vCPUs (AMD EPYC).", "Together these used 7.7 vCPU-minutes."]}}